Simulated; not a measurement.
{"formula": "Eu2SF2", "space_group": "P-3m1", "property": "band gap", "method": {"name": "HSE06, without phonons or spin–orbit coupling", "program": "our DFT code", "known_error": "In our tests on three rock-salt chalcogenides of divalent europium, HSE06's gap was 1 to 1.5 eV narrower than the measured one, and we have no test on its other compounds."}, "notes": ["The least direct gap is taken within one spin.", "With divalent europium this gap depends on the code: VASP's is usually about 0.3 eV narrower than our DFT code's.", "HSE06 with spin–orbit coupling isn't set up here for magnets.", "The remaining notes are on the crystal's structure and ground state.", "r²SCAN can make the volume of a compound of divalent Eu 5% too small.", "r²SCAN puts europium's filled 4f states too high, so the real gap may be much wider than r²SCAN's.", "r²SCAN can choose the wrong magnetic order, or give one to a crystal that really has none."], "caution": "The crystal's structure or ground state is in some doubt; see the notes after the results.", "structure": {"cell": {"a": 4.108, "c": 6.831}, "sites": [["Eu", "2d", "1/3", "2/3", 0.2542], ["S", "1a", 0, 0, 0], ["F", "2d", "1/3", "2/3", 0.6187]], "relaxed_in": "r²SCAN", "starting_structure": "a calculated one, made by putting other elements into a structure from the Materials Project or the Crystallography Open Database and relaxing it with the learned potential PET-OMat"}, "values": {"band_gap_eV": 2.18, "gap_type": "indirect", "valence_top_at": "A", "conduction_bottom_at": "M", "least_direct_gap_eV": 2.3, "least_direct_gap_at": "M", "band_gap_with_spin_orbit_eV": null}, "ground_state": {"method": "r²SCAN", "program": "our DFT code", "energy_above_hull_meV_per_atom": 19, "band_gap_eV": 0.46, "magnetic_order": "ferromagnetic", "kind_of_order_is_decided_in_this_method": false}, "notes_on_the_results": {"notes": ["Both edges belong to the majority spin.", "The remaining notes are on the crystal's structure and ground state.", "The magnetic order is undecided, since the lowest states are too close to rank with confidence.", "The gap depends on the order: in r²SCAN and on the same k-points, another state, with opposed spins and no net moment, has a gap that is 0.14 eV wider."]}, "run_times": {"this_property": ["Our DFT code, HSE06 single point with band energies (5 atoms, 75 k-points, bands at 6 k-points, spin-polarised): 24 s on 16 vCPUs (Intel Xeon)."]}}